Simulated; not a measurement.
{"material": "amorphous Ge₁₃Se₅₃S₂₆Te₈", "family": "infrared chalcogenide glasses", "design": {"base": "Se", "second": "Ge", "second_percent": 13, "third": "S", "third_percent": 26, "fourth": "Te", "fourth_percent": 8}, "nominal_atomic_percent": {"Ge": 13.0, "S": 26.0, "Se": 53.0, "Te": 8.0}, "method": "One cell of this glass, which learned potentials quenched from the melt and DFT then relaxed. One cell's values scatter about the glass's. The melts were cooled under a load, which was chosen to bring six trial glasses near their measured densities. So fast a quench leaves more disorder than a real glass has, and the composition may really crystallise or unmix. VASP then calculated the cells in r²SCAN+rVV10 at one k-point, without spin. A cell counts as relaxed if no force is over 0.15 eV/Å. A learned potential proposes how the ions follow a strain or a field, and directions in which it slides are pinned. That can leave one cell's modulus a fifth too high. The moduli are Voigt's averages, an upper bound. Neighbours are counted within 0.4 Å of the sum of their covalent radii but not across four-membered rings, and their means are over the atoms. The mean bond length averages each kind of bond's median. The formation energy is from the elements' crystals and molecules, whose runs had their own cutoff and k-meshes, with no correction. The electrons' responses are plain r²SCAN's. The spectrum is of independent electrons on a finer mesh, with the empty bands raised by HSE06's shift. Tauc's line is fitted where α is 100,000 to 400,000 per cm. The index is at 1550 nm, from that spectrum alone. The index leaves out the defects' absorption, below the Tauc gap or under 0.25 eV in r²SCAN. A nearly gapless cell's index can be a fifth from the others'.", "check_against_measurements": {"summary": "Against measurements on chalcogenide films and glasses, this method's mean error, and its root-mean-square error in a change, were: density 3% low and 4% (32 cases, and 1 with no value); Young's modulus 14% low and 20% (32 cases); index 7% high and 11% (18 cases); dielectric constant κ 4% high and 24% (8 cases, and 2 with no value); Tauc gap 22% low and 29% (27 cases). Over amorphous materials of all sorts, they were 1% high and 2% for 50 bond lengths, and 1% high and 13% for 53 coordination numbers. Between like materials the Tauc gap did no better than predicting no change. There were too few cases to judge dielectric constant κ. No formation energy or thermal conductivity was compared.", "properties": {"density": {"bar": "met", "least_change_taken_as_resolved": "10%"}, "Young's modulus": {"bar": "missed, with an error in a change of 20%, against a bar of 13% and 44% for predicting no change", "least_change_taken_as_resolved": "22%"}, "refractive index": {"bar": "missed, with an error in a change of 11%, against a bar of 3.5% and 22% for predicting no change", "least_change_taken_as_resolved": "13%"}, "mean bond length": {"bar": "missed, with an error in a change of 2.7% among films, against a bar of 2% and 22% for predicting no change", "least_change_taken_as_resolved": "4%"}, "mean coordination number": {"bar": "missed, with an error in a change of 13% (15% among films), against a bar of 10% and 69% for predicting no change", "least_change_taken_as_resolved": "17%"}}, "failed": {"Tauc gap, between like materials": "an error in a change of 29%, against a bar of 9% and 24% for predicting no change"}}, "atoms_in_the_cell": {"Ge": 13, "S": 26, "Se": 53, "Te": 8}, "density_g_per_cm3": 3.778, "youngs_modulus_gpa": 10.868, "mean_coordination": 2.26, "mean_bond_length_angstrom": 2.33, "formation_energy_ev_per_atom": -0.042, "bulk_modulus_gpa": 10.351, "shear_modulus_gpa": 4.101, "failures": [], "structure_from_the_learned_potential": {"cubic_cell_side_angstrom": 14.556, "positions_angstrom": {"Ge": [[2.126, 14.288, 10.418], [8.558, 9.839, 8.844], [6.266, 4.901, 2.529], [2.545, 8.641, 13.173], [3.629, 0.817, 13.399], [8.725, 11.184, 13.74], [2.746, 13.682, 1.772], [8.611, 11.784, 2.414], [14.432, 8.151, 0.426], [9.07, 3.508, 4.451], [6.1, 13.43, 0.641], [7.815, 8.704, 5.749], [11.255, 1.571, 2.571]], "S": [[4.799, 9.358, 10.973], [8.207, 3.832, 2.409], [9.302, 8.988, 4.112], [2.959, 4.733, 9.256], [3.759, 0.16, 3.485], [2.878, 13.99, 8.314], [10.735, 1.571, 13.719], [12.15, 7.331, 2.678], [10.468, 5.106, 5.113], [2.212, 8.747, 8.708], [4.181, 12.269, 0.835], [4.397, 9.857, 12.906], [13.038, 10.991, 7.138], [1.699, 5.155, 7.723], [13.391, 0.091, 6.751], [13.069, 0.286, 2.87], [9.98, 1.451, 4.397], [11.96, 3.653, 2.175], [7.198, 12.775, 13.34], [1.864, 9.12, 0.665], [9.021, 8.109, 7.514], [13.1, 4.803, 9.705], [1.183, 12.292, 2.636], [9.807, 1.023, 0.912], [13.3, 8.951, 2.2], [6.471, 7.001, 5.247]], "Se": [[7.304, 13.738, 2.69], [6.282, 10.393, 8.433], [3.214, 10.422, 9.755], [3.778, 12.93, 4.793], [10.98, 2.651, 7.611], [4.949, 4.32, 8.362], [5.66, 4.879, 0.257], [6.915, 5.598, 11.93], [5.589, 1.159, 0.14], [6.975, 1.531, 11.67], [10.266, 7.472, 1.523], [7.731, 1.527, 9.368], [12.377, 9.13, 6.129], [1.764, 0.717, 0.344], [11.87, 11.21, 8.996], [3.738, 13.484, 11.956], [6.704, 10.782, 6.16], [5.879, 6.481, 8.506], [9.022, 8.902, 10.979], [11.687, 0.422, 8.081], [11.176, 14.36, 12.522], [1.396, 12.739, 4.803], [10.14, 10.789, 11.908], [2.872, 6.3, 12.718], [9.77, 11.125, 4.396], [0.464, 3.325, 7.238], [7.728, 9.145, 14.49], [1.341, 1.86, 11.13], [6.342, 7.227, 3.024], [14.51, 5.733, 0.658], [7.504, 3.244, 6.204], [6.81, 10.358, 1.703], [4.667, 3.954, 4.047], [0.162, 12.998, 10.135], [0.894, 9.452, 11.647], [6.478, 14.403, 8.456], [11.141, 3.751, 9.671], [3.371, 2.678, 11.952], [5.961, 2.173, 4.826], [3.546, 8.194, 7.052], [14.261, 12.391, 12.382], [9.717, 11.855, 8.323], [10.294, 11.839, 0.798], [2.902, 6.924, 3.555], [12.828, 6.97, 9.395], [0.775, 5.818, 4.031], [4.389, 0.94, 7.878], [13.508, 8.79, 12.889], [7.806, 6.192, 9.825], [0.992, 3.575, 3.396], [11.399, 5.09, 13.228], [13.438, 14.28, 13.374], [10.893, 7.341, 13.819]], "Te": [[2.392, 8.985, 4.876], [13.837, 7.261, 6.997], [8.327, 3.509, 12.413], [1.823, 2.191, 5.461], [3.04, 5.241, 0.447], [12.609, 4.074, 4.46], [12.622, 13.406, 4.774], [13.907, 5.085, 12.828]]}}, "structure_relaxed_by_dft": {"cubic_cell_side_angstrom": 14.533, "positions_angstrom": {"Ge": [[2.119, 14.278, 10.447], [8.605, 9.763, 8.833], [6.18, 4.869, 2.514], [2.577, 8.62, 13.141], [3.659, 0.844, 13.406], [8.728, 11.145, 13.74], [2.758, 13.646, 1.77], [8.65, 11.761, 2.474], [14.427, 8.107, 0.411], [8.977, 3.507, 4.452], [6.105, 13.39, 0.667], [7.871, 8.616, 5.724], [11.174, 1.592, 2.556]], "S": [[4.79, 9.311, 10.91], [8.112, 3.768, 2.401], [9.331, 8.947, 4.058], [2.955, 4.733, 9.233], [3.788, 0.166, 3.473], [2.755, 14.009, 8.296], [10.644, 1.625, 13.698], [12.193, 7.29, 2.666], [10.381, 5.145, 5.023], [2.193, 8.839, 8.681], [4.186, 12.211, 0.828], [4.448, 9.825, 12.848], [13.011, 11.012, 7.055], [1.703, 5.133, 7.685], [13.302, 0.132, 6.704], [13.009, 0.323, 2.86], [9.943, 1.468, 4.418], [11.909, 3.667, 2.136], [7.21, 12.755, 13.343], [1.9, 9.052, 0.674], [9.104, 8.039, 7.49], [13.122, 4.772, 9.659], [1.212, 12.247, 2.673], [9.722, 1.032, 0.902], [13.291, 8.931, 2.186], [6.565, 6.865, 5.224]], "Se": [[7.286, 13.696, 2.734], [6.316, 10.283, 8.412], [3.276, 10.476, 9.691], [3.812, 12.936, 4.812], [10.904, 2.718, 7.552], [4.941, 4.349, 8.329], [5.533, 4.721, 0.248], [6.857, 5.584, 11.943], [5.605, 1.151, 0.199], [6.977, 1.466, 11.623], [10.303, 7.401, 1.5], [7.663, 1.461, 9.297], [12.34, 9.123, 6.104], [1.765, 0.717, 0.344], [11.914, 11.228, 8.963], [3.769, 13.488, 11.946], [6.703, 10.659, 6.118], [5.858, 6.521, 8.489], [9.028, 8.852, 10.998], [11.541, 0.473, 7.97], [11.185, 14.398, 12.535], [1.463, 12.721, 4.836], [10.162, 10.738, 11.921], [2.837, 6.282, 12.674], [9.864, 11.054, 4.427], [0.486, 3.299, 7.212], [7.721, 9.133, 14.532], [1.352, 1.87, 11.187], [6.366, 7.193, 3.01], [14.433, 5.682, 0.658], [7.465, 3.24, 6.247], [6.829, 10.365, 1.772], [4.634, 3.998, 4.119], [0.139, 12.993, 10.241], [0.944, 9.524, 11.65], [6.313, 14.428, 8.326], [11.12, 3.795, 9.622], [3.412, 2.694, 11.945], [5.892, 2.178, 4.88], [3.509, 8.241, 7.019], [14.271, 12.41, 12.508], [9.732, 11.805, 8.343], [10.314, 11.79, 0.831], [2.935, 6.922, 3.553], [12.948, 6.943, 9.397], [0.807, 5.795, 4.02], [4.22, 1.016, 7.785], [13.54, 8.749, 12.84], [7.759, 6.184, 9.834], [0.945, 3.558, 3.366], [11.334, 5.078, 13.158], [13.402, 14.311, 13.464], [10.891, 7.323, 13.775]], "Te": [[2.422, 9.01, 4.798], [13.896, 7.36, 7.014], [8.25, 3.486, 12.384], [1.857, 2.205, 5.411], [2.949, 5.209, 0.432], [12.534, 4.118, 4.418], [12.566, 13.417, 4.738], [13.86, 5.048, 12.795]]}}, "run_times": ["melt and quench on a learned NEP in LAMMPS, and an anneal on PET-MAD-S 1.6, 6 runs (100 atoms): 1,235 to 1,319 s each on 4 vCPUs (AMD EPYC).", "r²SCAN+rVV10 relaxation in VASP, 6 runs (100 atoms): 481 to 3,545 s each on 16 vCPUs (AMD EPYC, Intel Xeon).", "r²SCAN response to a field in VASP, with no result: 9,535 s on 16 vCPUs (AMD EPYC).", "r²SCAN+rVV10 elastic constants in VASP, 5 runs (100 atoms): 974 to 1,745 s each on 16 vCPUs (AMD EPYC, Intel Xeon).", "HSE06 levels in VASP, 4 runs (100 atoms): 105 to 242 s each on 16 vCPUs (AMD EPYC, Intel Xeon).", "r²SCAN optical spectrum in VASP, 4 runs (100 atoms): 431 to 861 s each on 16 vCPUs (AMD EPYC, Intel Xeon).", "r²SCAN response to a field in VASP, 3 runs (100 atoms): 1,260 to 2,953 s each on 16 vCPUs (AMD EPYC, Intel Xeon).", "r²SCAN+rVV10 force constants in VASP, 3 runs (100 atoms): 581 to 921 s each on 16 vCPUs (AMD EPYC, Intel Xeon).", "r²SCAN+rVV10 elastic constants in VASP, with no result: 1,184 s on 16 vCPUs (AMD EPYC)."]}